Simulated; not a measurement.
{"formula": "Sc3CoZn2", "space_group": "P4/mmm", "property": "magnetic moments under pressure", "method": {"name": "r²SCAN, from cells of slightly less and more volume with the shape and atoms relaxed, at 0 K", "program": "dft", "known_error": "In our tests of r²SCAN on three strongly magnetic metals, the net moment's fall with pressure was within 12% of the measured one in two of them, but three times too small in YFe₂, and in 29 crystals whose d ln m/d ln V was 1 or more, another meta-GGA found no magnetic order in half, and typically differed by a factor of two in the rest."}, "notes": ["The remaining notes are on the crystal's structure and ground state.", "r²SCAN puts the magnetic metals Cr, Fe and Co too low in energy beside many of their compounds, so one that has been made can seem unstable, most of all where that element is among its competing phases.", "r²SCAN can give a metal moments that are too large, or that the real one lacks, and can choose the wrong order."], "values": {"log_moment_slope_with_log_volume": 1.25, "hydrostatic_bulk_modulus_GPa": 86.6}, "structure": {"cell": {"a": 3.249, "c": 9.977}, "sites": [["Sc", "1a", 0, 0, 0], ["Sc", "2g", 0, 0, 0.3483], ["Co", "1d", 0.5, 0.5, 0.5], ["Zn", "2h", 0.5, 0.5, 0.1741]], "relaxed_in": "r²SCAN", "starting_structure": "a calculated one from the Alexandria database"}, "ground_state": {"method": "r²SCAN", "program": "dft", "energy_above_hull_meV_per_atom": 2, "magnetic_order": "ferromagnetic"}, "notes_on_the_results": {"notes": ["With 2% less and more volume (steps of 0.02 in ln V), and the shape and atoms relaxed, in the same magnetic order, the pressure changes by +1.80 and −1.66 GPa, which is a bulk modulus of 86.6 GPa. Each 1% of volume changes a by 0.31% and c by 0.39%.", "The integral of the spin density's size, which is 0.41 μB per atom, changes by −2.55% when squeezed and by +2.46% when stretched, so d ln m/d ln V is 1.25. The net moment changes by −0.012 and +0.012 μB per formula unit."]}, "run_times": {"this_property": ["r²SCAN relaxation in a fixed cell, 5 runs (6 atoms, 864 k-points, spin-polarised): from 9 s to 16 s (both of those: 1 step) on 16 vCPUs (AMD EPYC), summing to 70 s."]}}